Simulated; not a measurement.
{"formula": "Yb2Mn12P7", "space_group": "P-6", "property": "relaxed structure and formation energy", "method": {"name": "r²SCAN", "program": "dft", "known_error": "On magnetic metals in our tests, it missed measured formation enthalpies by 0.08 eV per atom and volumes by 2% on average. Its competing phases and elements may have used any of our builds. Put on one zero, their energies agreed within 0.13 meV per atom in nine of ten, but about one magnetic run in fifty ended in another state."}, "notes": ["A learned potential took the relaxation's first steps, and DFT finished it. No distortion of lower symmetry was looked for, except any that an order of spins or orbitals brings, so the crystal may be unstable against one.", "The values with spin–orbit coupling rest on a further run, with no atom moved and the spins started along c. All the others leave it out.", "The hull is built from a list of measured and predicted phases of these elements, in the same method. Most of those were relaxed by a learned potential and then loosely by DFT, which in a few left the potential's cell as it was.", "In our tests the cohesive energies of 22 transition metals missed by 0.4 eV per atom on average, and a compound carries its elements' errors in proportion.", "The states at the Fermi level are averaged over about 0.1 eV.", "A label such as Yb1 counts that element's sites, in the structure's order.", "Our list of phases has no other structure of this formula, so none was compared.", "r²SCAN binds trivalent Yb too weakly, by about 0.6 eV for each Yb atom beyond its usual error, and divalent YbCl₂ by 0.4, in our tests against measurement. It also puts Yb's filled 4f levels too high, which narrows the gap of a compound of divalent Yb or closes it.", "r²SCAN can give a metal moments that are too large, or that the real one lacks, and can choose the wrong order.", "r²SCAN's large moments on Mn made several metals' volumes over 5% too large in our tests."], "caution": "Some of these results are doubtful; see the notes after them.", "values": {"formation_energy_eV_per_atom": -0.737, "energy_above_hull_meV_per_atom": 0, "cohesive_energy_eV_per_atom": 3.9, "band_gap_eV": 0.0, "states_at_fermi_level_per_eV_per_atom": 0.54, "unenhanced_sommerfeld_coefficient_mJ_per_K2_per_mol_of_atoms": 1.27, "density_g_per_cm3": 6.84, "volume_Å3_per_atom": 14.12, "magnetic_order": "antiferromagnetic", "kind_of_order_is_decided_in_this_method": true, "net_moment_μB_per_formula_unit": 0.0, "formation_energy_with_spin_orbit_eV_per_atom": -0.742, "band_gap_with_spin_orbit_eV": 0.0, "states_at_fermi_level_with_spin_orbit_per_eV_per_atom": 0.67, "dimensions_of_bonding": 3, "is_polar": false, "nearest_neighbours_Å": {"Mn–P": 2.3, "Yb–P": 2.87}, "neighbours": {"Yb1": "6 P at 2.87 Å and 12 Mn (6 at 3.14, 3 at 3.28 and 3 at 3.32 Å) [YbP₆ trigonal prism]", "Yb2": "6 P at 2.88 Å and 9 Mn (6 at 3.13 and 3 at 3.30 Å) [YbP₆ trigonal prism]", "Mn1 and Mn3": "4 P at 2.38 to 2.43 Å, 5 Mn at 2.67 to 2.89 Å and 3 Yb at 3.13 to 3.32 Å [MnP₄ tetrahedron, angles 98 to 114°]", "Mn2": "4 P (1 at 2.30, 2 at 2.40 and 1 at 2.43 Å), 7 Mn at 2.67 to 2.83 Å and 1 Yb at 3.28 Å [MnP₄ tetrahedron, angles 98 to 117°]", "Mn4": "5 P (1 at 2.54, 2 at 2.60 and 2 at 2.65 Å) and 7 Mn (3 at 2.80, 2 at 2.83 and 2 at 2.89 Å)", "P1": "9 Mn (3 at 2.30 and 6 at 2.65 Å)", "P2": "7 Mn at 2.38 to 2.60 Å and 2 Yb at 2.88 Å", "P3": "7 Mn (4 at 2.40, 2 at 2.43 and 1 at 2.54 Å) and 2 Yb at 2.87 Å"}, "shortest_distances_of_other_pairs_Å": {"Yb–Yb": 3.68}, "lowest_mixture_of_other_formulas": [{"formula": "Mn2P", "space_group": "Pnma", "share_of_atoms": 0.786, "formation_energy_eV_per_atom": -0.553, "structure_is_by_analogy": true}, {"formula": "Yb4P3", "space_group": "I-43d", "share_of_atoms": 0.167, "formation_energy_eV_per_atom": -1.527, "structure_is_by_analogy": true}, {"formula": "Mn", "share_of_atoms": 0.048}], "energy_above_that_mixture_meV_per_atom": -48}, "structure": {"cell": {"a": 9.651, "c": 3.676}, "sites": [["Yb", "1a", 0, 0, 0], ["Yb", "1d", "1/3", "2/3", 0.5], ["Mn", "3j", 0.0979, 0.3828, 0], ["Mn", "3j", 0.3921, 0.218, 0], ["Mn", "3k", 0.0516, 0.7657, 0.5], ["Mn", "3k", 0.5363, 0.1049, 0.5], ["P", "1e", "2/3", "1/3", 0], ["P", "3j", 0.0844, 0.6219, 0], ["P", "3k", 0.2481, 0.0448, 0.5]], "relaxed_in": "r²SCAN", "before_relaxation": {"source": "a calculated one from the Materials Project", "space_group": "P-6", "cell": {"a": 9.378, "c": 3.511}, "sites": [["Yb", "1a", 0, 0, 0], ["Yb", "1d", "1/3", "2/3", 0.5], ["Mn", "3j", 0.0956, 0.3847, 0], ["Mn", "3j", 0.3902, 0.2139, 0], ["Mn", "3k", 0.0509, 0.7665, 0.5], ["Mn", "3k", 0.5365, 0.1045, 0.5], ["P", "1e", "2/3", "1/3", 0], ["P", "3j", 0.0779, 0.6228, 0], ["P", "3k", 0.2511, 0.0426, 0.5]]}}, "notes_on_the_results": {"notes": ["Through its 6 P, each Yb shares faces with 2 Yb, edges with 12 Mn, and corners with 18 Mn. Through their 4 P, Mn1 and Mn3 each share edges with 3 Yb and 5 Mn, and corners with 2 Yb and 14 Mn (Mn–P–Mn 98 to 141°). Through its 4 P, Mn2 shares edges with 1 Yb and 7 Mn, and corners with 4 Yb and 12 Mn (Mn–P–Mn 100 to 141°). Through its 5 P, Mn4 shares edges with 1 Yb and 11 Mn, and corners with 4 Yb and 12 Mn (Mn–P–Mn 111 to 138°).", "The formation energy is relative to fcc Yb, antiferromagnetic δ-Mn (lower in r²SCAN than its usual form) and black P (measured enthalpies usually start from red P or else from white P, which lies higher).", "The Mn₂P in the mixture lies 18 meV per atom below a measured form, which is in space group P-62m (COD 1539073).", "A non-collinear magnetic order, of which none was calculated, is likely to be lower.", "In its magnetic order, a distortion strains the crystal by up to 0.3% and shifts atoms by up to 0.03 Å, which is averaged out in the structure that is given."]}, "run_times": {"relaxation_and_ground_state": ["r²SCAN single point (21 atoms, 63 k-points, spin-polarised): 44 s on 4 vCPUs (AMD EPYC).", "r²SCAN single point, 106 runs (spin-polarised): from 9 s to 99 s (both of those: 21 atoms, 176 k-points, light settings) on 16 vCPUs, summing to 65 min.", "r²SCAN relaxation, 12 runs (spin-polarised): from 22 s (21 atoms, 160 k-points, 2 steps) to 2.3 min (21 atoms, 176 k-points, 8 steps) on 16 vCPUs, summing to 16 min.", "r²SCAN single point (21 atoms, 176 k-points, spin-polarised, light settings): 5.6 min on 32 vCPUs (AMD EPYC).", "r²SCAN single point with band energies (42 atoms, 160 k-points, bands at 140 k-points, spin-polarised): 5.8 min on 16 vCPUs (AMD EPYC).", "r²SCAN single point with density of states (42 atoms, 36 k-points, 288-point k-mesh for the density of states, spin-polarised): 84 s on 16 vCPUs (AMD EPYC).", "r²SCAN+SOC single point with density of states (42 atoms, 36 k-points, 288-point k-mesh for the density of states): 8.4 min on 16 vCPUs (AMD EPYC).", "Together these used 29 vCPU-hours."]}}